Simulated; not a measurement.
{"formula": "Rb3LaBi2S6", "space_group": "C2/m", "property": "refractive index and optical absorption", "method": {"name": "r²SCAN with spin–orbit coupling, by independent particles, with the shift that would give HSE06's gap without the coupling, and without excitons, local fields or phonons", "program": "dft", "known_error": "In our tests it missed 15 measured gaps of compounds of Tl, Pb or Bi by 0.4 eV on average, mostly too low, and eight refractive indices were 4% too high."}, "notes": ["Each transition is smeared by 0.1 eV, which limits how well an onset is placed.", "r²SCAN misplaces the f levels of La, so the transitions from or to them are unreliable.", "The remaining notes are on the crystal's structure and ground state.", "Without spin–orbit coupling, the gap in r²SCAN+rVV10 of a compound of Pb, Bi or Po can be far wider than the real one, as it is in PbTe and Bi₂Te₃.", "With spin–orbit coupling a gap in r²SCAN+rVV10 is usually too narrow, so it needn't be nearer the real one than the gap without."], "structure": {"cell": {"a": 7.254, "b": 12.572, "c": 8.007, "beta": 107.61}, "sites": [["Rb", "2a", 0, 0, 0], ["Rb", "4g", 0, 0.333, 0], ["La", "2d", 0, 0.5, 0.5], ["Bi", "4h", 0, 0.1666, 0.5], ["S", "4i", 0.2289, 0, 0.7024], ["S", "8j", 0.2366, 0.3307, 0.7023]], "relaxed_in": "r²SCAN+rVV10", "starting_structure": "a calculated one from the Alexandria database"}, "values": {"refractive_index_at_long_wavelengths": 2.57, "electronic_permittivity": 6.59, "refractive_index_at_589_nm": 2.9, "refractive_index_at_589_nm_by_polarisation": {"perpendicular to the ab plane": 2.66, "along b": 3.02, "along a": 3.02}, "birefringence_at_long_wavelengths": 0.225, "birefringence_at_589_nm": 0.36, "abbe_number": null, "onset_of_direct_absorption_at_1_per_μm_eV": 2.53, "onset_above_band_gap_eV": 0.21, "onset_of_direct_absorption_at_10_per_μm_eV": 2.68, "direct_absorption_at_589_nm_per_μm": 0, "efficiency_of_an_ideal_solar_cell_0.5_μm_thick_by_direct_absorption_percent": 11.9}, "ground_state": {"method": "r²SCAN+rVV10", "program": "dft", "energy_above_hull_meV_per_atom": 0, "magnetic_order": "none"}, "notes_on_the_results": {"notes": ["Every transition is moved up by 0.34 eV, which without the coupling would make the least direct gap 2.93 eV, as in HSE06. The coupling narrows r²SCAN's least direct gap by 0.61 eV, to 1.99 eV, which the shift makes 2.33 eV. It narrows r²SCAN's band gap by 0.61 eV, and the same change turns the 2.93 eV in HSE06 into 2.32 eV.", "The polarisations' onsets lie close together: their spread, from where one reaches 1 per μm to where all do, is 0.07 eV.", "Up to 9 eV, the mean ε₂, smoothed by 0.1 eV, has peaks of 5.2 at 2.8 eV, 11 at 3.5 eV, 9.5 at 5.2 eV and 6.0 at 7.4 eV.", "The mean index rises by 0.5525 from 656 to 486 nm, for an Abbe number of 3.4, which doesn't count, since the crystal absorbs at or near those wavelengths.", "Sunlight (AM1.5G) offers 8.6 mA/cm² above the band gap of 2.32 eV, of which a film 500 nm thick on a mirror, with no reflection at its front, absorbs 6.4. With only the radiative loss of a perfect absorber with that gap, a film's efficiency would be 11.9%.", "Without the coupling, by the same functional and shift, absorption would reach 1 per μm at 3.26 eV, which is 0.33 eV above its band gap of 2.93 eV; the index at 589 nm would be 2.70; the Abbe number would be 9.1; a film's efficiency would be 2.5%."]}, "run_times": {"this_property": ["r²SCAN single point, 2 runs (12 atoms): 9 s (30 k-points) and 26 s (108 k-points) on 4 vCPUs (Intel Xeon).", "r²SCAN single point with band energies (12 atoms, 30 k-points, bands at 76 k-points): 8 s on 16 vCPUs (Intel Xeon).", "r²SCAN single point with band energies (12 atoms, 30 k-points, bands at 23 k-points): 15 s on 4 vCPUs (Intel Xeon).", "HSE06 single point with band energies (12 atoms, 30 k-points, bands at 6 k-points): 26 s on 16 vCPUs (Intel Xeon).", "r²SCAN+SOC single point with band energies (12 atoms, 30 k-points, with a search for the band edges over many further k-points): 10 s on 16 vCPUs (AMD EPYC).", "r²SCAN+SOC single point with independent-particle optics (12 atoms, 36 k-points, 972-point k-mesh for the optics, 252 bands): 6.0 min on 16 vCPUs (Intel Xeon).", "r²SCAN single point with independent-particle optics (12 atoms, 36 k-points, 972-point k-mesh for the optics, 126 bands): 62 s on 16 vCPUs (Intel Xeon).", "r²SCAN single point with independent-particle optics (12 atoms, 48 k-points, 126 bands, k·p interpolation between the k-points): 80 s on 4 vCPUs (Intel Xeon).", "Together these used 2.2 vCPU-hours."]}}